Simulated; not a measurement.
{"property": "capture of carriers at a defect's level", "host": "cubic BN", "formula": "BN", "space_group": "F-43m", "defect": "N on a site of B", "symbol": "N_B", "level": "(-1/-2)", "method": "Every value is calculated by DFT, and not measured, in our plane-wave PAW DFT code. Each is under its method's name: the screened hybrid HSE06; DD-r²SCAN, which is r²SCAN with a share of 1/ε∞ = 0.224 of unscreened exact exchange; the middle-range hybrid HISS; or plain r²SCAN, whose gap is too narrow. The cell has 216 sites, on r²SCAN's lattice, with one mean-value k-point and smooth cutoffs centred on 480 eV (HSE06 and HISS) and 510 eV (DD-r²SCAN and r²SCAN). Each charge's start came from a search of many sites, shapes and spins in r²SCAN and HSE06. HSE06 relaxed those starts. To find two states that a downhill path joins, one charge's structure is then given the other charge and relaxed. Each method relaxed both states at those spins, and followed each along the line through the minima, with closed shells kept unpolarised. Lower electronic states were searched for at both minima's structures, and not at the other points. The points take a looser SCF tolerance than the default, which moved a test's energy by under 0.2 meV. Where the carrier leaves its orbital on the defect, the difference of the two curves is extended as a straight line. Levels have Kumagai and Oba's correction (Phys. Rev. B 89, 195205), and count from that method's own band edges. The ions beyond the cell are added, as a second vibration that a point charge displaces, to the relaxation energies, Huang–Rhys factors, light, barriers and cross-sections. Cross-sections follow Alkauskas, Yan and Van de Walle (Phys. Rev. B 90, 075202), on each method's anharmonic curves. All take HSE06's electron–phonon coupling with the bands within 26 meV of the edge, uncorrected for the cell's charge, and a point charge's Sommerfeld factor at HSE06's harmonic mean mass. That analysis is by our own code. There is no spin–orbit coupling, dispersion term, vibrational entropy or narrowing of the gap by vibrations.", "lab_check": {"result": "This kind missed most of the marks that were set before it was compared with measurements. Only its levels passed. The figures are HSE06's, mostly for Si, Ge and GaN, and no gate oxide or silicon nitride was checked.", "levels": "Passed in HSE06 and DD-r²SCAN, and missed in the other two. 55 of 57 were found, and missed by 0.13 eV on average (10% of the gap), and by up to 0.67. DD-r²SCAN's missed by 0.13, HISS's by 0.18 and r²SCAN's by 0.28. Differences within a host missed by 0.14 eV, which is 90% of their mean size, though those over 0.2 eV had the right sign in 93% of pairs. The only three in oxides (Ga₂O₃ and ZnO) were all about 0.4 eV too shallow (34 to 71% of their depth). HSE06's gaps of GaN and AlN are 8% too narrow, and the other hybrids' 5 to 16% too wide. Oxides' gaps may be further off.", "relaxation_energies": "Missed. 20 were too large by 0.17 eV on average (53% of the measured mean), as an offset and not a factor, and the other hybrids' were larger still. In GaN about 0.07 eV of that comes from how the measured ones are defined. Changes within a host were good to 28%, and those over 0.1 eV had the right sign in 96% of pairs. Ten phonon energies were 37% too low, largely as they leave out the ions beyond the cell.", "light": "Missed. All 16 energies were too low, by 0.45 eV on average (17%; DD-r²SCAN's missed by 12% and HISS's by 11%) and by up to 1.3 in ZnO, though changes over 0.2 eV within a host all had the right sign. Ten widths in GaN were within 11% on average, but their order was unreliable.", "cross_sections": "Missed badly. 30 of 44 got a value. The 16 that release under three times their relaxation energy were off by a median factor of 10, and by up to 10⁵. The other 14 were off by a median factor of about 6,000, and by up to 10¹⁰ or more, nearly all too low, as were all 7 at attractive centres.", "barriers": "Missed. The cross-sections' own had a value for only 11, which missed by 0.02 eV on average, or as much as their size. Of the 16 classical barriers on the curves, 8 were under 0.1 eV, and the rest were 0.12 to 2.3 eV. So a high barrier or a small cross-section here doesn't show that the real capture is slow."}, "known_error": "A random sample, of 69 levels of 25 defects, was repeated in HSE06 in a cell about twice as large, at one k-point. In gaps over 2 eV the levels moved by 0.3% of the gap on average, the relaxation energies by 1.5% of their mean and the barriers by 5% of theirs. In narrower gaps those were 1.3%, 7% and 27%, the last mostly in a few cases. Cross-sections typically moved under twofold, but at worst by over 10⁵ (in Ge). By the later, fuller set of those repeats, about one in nine distances between the minima, and one in seven Huang–Rhys factors, moved by 10% or more. Searching 26 crossings in all coordinates changed their barriers by about 20% of their mean, and lowered 5 by over 0.1 eV. In a small cell, VASP's HSE06 repeated 172 sums of the two relaxation energies to 0.3% of their mean in the wider gaps, and to 0.5% in the narrower. In one more it ended in another electronic state, and was 55% higher. A barrier that rests on an extended curve is rough. Searching 47 defects again, with three times the random moves, found a state that was over 0.1 eV lower at 5 of their 154 stable charges (3%), all in oxides.", "definitions": "Q is the mass-weighted distance along the straight line from the higher charge's minimum (x = 0) to the lower's (x = 1). A charge's relaxation energy is its energy at the other's structure above its own minimum. Its phonon energy is from the cell's curvature along Q about that minimum, and its Huang–Rhys factor counts the phonons in its relaxation. A barrier on the curves is the least classical energy at which the two states meet, with the carrier at its band's edge. Tunnelling or a crossing off the line can make a real activation energy far lower, and a repulsive centre's field adds to it. Marcus's is (released − λ)²/4λ, for the mean relaxation energy λ, where the two are within twofold. A capture is inverted if it releases more than the final charge's relaxation energy. Light's energies are vertical ones, between the level and that band's edge. They're given where they lie in the gap and both charges keep the carrier on the defect, and don't show that it glows. A width is at half height, for a Gaussian. It takes one vibration along the line for all those in the cell, and so is narrower than they would give wherever soft and stiff ones both take part. A cross-section is for direct capture by many phonons alone, into one final structure, and is the coefficient over √(3kT/m), with the density-of-states mass. It leaves out capture through excited or hydrogen-like states, other vibrations, Auger capture and light, so a real one can be far larger. The carrier is taken to be in its band, though many oxides trap holes by themselves. A host's atom between the sites, with an empty site beside it, has sometimes just swung aside by about 1 Å, with its bonds whole. A small v is a vacancy.", "notes_with_values_in_HSE06_unless_they_name_another_method": ["Some of these results are doubtful; see the notes after them."], "band_gap_eV": {"HSE06": 5.79, "DD-r²SCAN": 6.68, "HISS": 6.65, "r²SCAN": 5.0}, "level_above_valence_band_eV": {"HSE06": 4.7, "DD-r²SCAN": 5.12, "HISS": 5.08, "r²SCAN": 4.19}, "distance_between_the_minima_u½Å": {"HSE06": 0.96, "DD-r²SCAN": 0.96, "HISS": 0.94, "r²SCAN": 0.94}, "longest_move_of_an_atom_Å": {"HSE06": 0.16, "DD-r²SCAN": 0.16, "HISS": 0.15, "r²SCAN": 0.16}, "part_of_each_relaxation_energy_from_ions_beyond_the_cell_eV": 0.15, "states": [{"charge": -1, "net_spin_μB": 1, "structure_in_HSE06": "One N lies 0.67 Å from a 4-fold site of B, with 2 N at 1.43 Å and 1 B at 1.62 Å. Of the host's other atoms, these have drawn apart: N–B from 1.56 to 2.23 Å.", "relaxation_energy_eV": {"HSE06": 0.72, "DD-r²SCAN": 0.77, "HISS": 0.82, "r²SCAN": 0.64}, "phonon_energy_meV": {"HSE06": 73, "DD-r²SCAN": 76, "HISS": 81, "r²SCAN": 69}, "Huang_Rhys_factor": {"HSE06": 8.7, "DD-r²SCAN": 9.1, "HISS": 9.2, "r²SCAN": 8.0}}, {"charge": -2, "net_spin_μB": 0, "structure_in_HSE06": "One N lies 0.67 Å from a 4-fold site of B, with 2 N at 1.42 Å and 1 B at 1.55 Å. Of the host's other atoms, these have drawn apart: N–B from 1.56 to 2.41 Å.", "relaxation_energy_eV": {"HSE06": 0.89, "DD-r²SCAN": 0.95, "HISS": 1.0, "r²SCAN": 0.81}, "phonon_energy_meV": {"HSE06": 83, "DD-r²SCAN": 85, "HISS": 89, "r²SCAN": 80}, "Huang_Rhys_factor": {"HSE06": 9.9, "DD-r²SCAN": 10.0, "HISS": 10.0, "r²SCAN": 9.2}}], "electron_capture": {"reaction": "N_B(-1) + e⁻ → N_B(-2)", "centre": "repulsive", "energy_released_eV": {"HSE06": 1.09, "DD-r²SCAN": 1.56, "HISS": 1.57, "r²SCAN": 0.8}, "barrier_on_the_curves_eV": {"HSE06": 0.01, "DD-r²SCAN": 0.08, "HISS": 0.07, "r²SCAN": 0.0}, "Marcus's_barrier_eV": {"HSE06": 0.02, "DD-r²SCAN": 0.14, "HISS": 0.12, "r²SCAN": 0.0}, "emitted_light_eV": {"HSE06": 0.19, "DD-r²SCAN": 0.61, "HISS": 0.58}, "absorbed_light_that_frees_the_carrier_eV": {"HSE06": 1.8, "DD-r²SCAN": 2.33, "HISS": 2.4, "r²SCAN": 1.44}, "direct_multiphonon_cross_section_at_300_K_cm²": {"HSE06": 7.6e-19, "DD-r²SCAN": 2.3e-19, "HISS": 2.7e-19, "r²SCAN": 8.5e-19}, "its_range_among_the_hybrids_in_decades": 0.5, "in_HSE06": {"coupling_eV_per_u½Å": 0.023, "coupling_taken_at": "N_B(-2)", "Sommerfeld_factor_at_300_K": 0.002, "coefficient_at_300_K_cm³_per_s": 1.4e-11, "cross_section_cm²": {"150 K": 1.2e-19, "450 K": 1.7e-18}, "its_activation_energy_near_300_K_eV": 0.06}}, "hole_capture": {"reaction": "N_B(-2) + h⁺ → N_B(-1)", "centre": "attractive", "energy_released_eV": {"HSE06": 4.7, "DD-r²SCAN": 5.12, "HISS": 5.08, "r²SCAN": 4.19}, "barrier_rests_on_an_extended_curve_in": "HSE06, DD-r²SCAN and HISS", "barrier_on_the_curves_eV": {"HSE06": "over 2.5", "DD-r²SCAN": "over 2.5", "HISS": "over 2.5", "r²SCAN": "over 2.5"}, "Marcus's_barrier_eV": {"HSE06": "over 2.5", "DD-r²SCAN": "over 2.5", "HISS": "over 2.5", "r²SCAN": "over 2.5"}, "emitted_light_eV": {"HSE06": 3.99, "DD-r²SCAN": 4.35, "HISS": 4.26, "r²SCAN": 3.55}, "its_width_at_0_K_eV": {"HSE06": 0.57, "DD-r²SCAN": 0.59, "HISS": 0.62, "r²SCAN": 0.53}, "absorbed_light_that_frees_the_carrier_eV": {"HSE06": 5.6, "DD-r²SCAN": 6.06, "HISS": 6.07}, "doubts_on_the_cross_section": "In HSE06 the capture releases over three times its relaxation energy, where one vibration gives far too little, and other routes usually take over. An attractive centre often captures much faster through its hydrogen-like states.", "direct_multiphonon_cross_section_at_300_K_cm²": {"HSE06": "under 1e-24", "DD-r²SCAN": "under 1e-24", "HISS": "under 1e-24", "r²SCAN": "under 1e-24"}, "in_HSE06": {"coupling_eV_per_u½Å": 0.081, "coupling_taken_at": "N_B(-1)", "Sommerfeld_factor_at_300_K": 33.0}}, "agreement_between_methods": {"the_level_lies": {"in the gap's upper half": "HSE06, DD-r²SCAN, HISS and r²SCAN"}, "the_lower_barrier_on_the_curves_is": {"the electron's": "HSE06, DD-r²SCAN, HISS and r²SCAN"}, "the_electron's_capture_is": {"inverted": "HSE06, DD-r²SCAN and HISS", "not inverted": "r²SCAN"}, "the_hole's_capture_is": {"inverted": "HSE06, DD-r²SCAN, HISS and r²SCAN"}, "range_of_λ_among_the_hybrids_as_percent_of_its_mean": 12}, "atoms_in_HSE06": {"orbital_that_takes_the_carrier": "By Löwdin's projections at x = 0.5 and one k-point, which can make like atoms differ, it has 43% on N4 (mostly p) and 32% on N1 (mostly p), and 2% on the half of the atoms that is furthest from the defect.", "bonds_and_near_distances_that_change_most_Å_from_-1_to_-2": ["N1–N4 1.93 → 2.11", "N1–B1 1.618 → 1.547", "B2–N4 1.471 → 1.418", "B3–N4 1.471 → 1.418", "N5–B1 1.553 → 1.599", "N6–B1 1.553 → 1.599", "N4–B1 1.478 → 1.441"], "columns": "atom | place at x = 0, in Å from the defect's middle | move to x = 1, in Å | moments at x = 0 and 1, in μB | Bader charges likewise", "nearest_atoms": ["N1 | 0.00 0.00 0.00 | 0.07 -0.05 0.05 | 0.29 0.00 | -0.47 -0.64", "N2 | 0.54 -1.19 -0.59 | 0.05 -0.02 0.01 | 0.03 0.00 | -1.50 -1.56", "N3 | 0.54 0.59 1.19 | 0.05 -0.01 0.02 | 0.03 0.00 | -1.50 -1.56", "B1 | -0.27 1.13 -1.13 | -0.02 -0.11 0.11 | 0.01 0.00 | 2.26 2.26", "N4 | -1.64 0.73 -0.73 | -0.05 0.05 -0.05 | 0.43 0.00 | -1.89 -2.29", "N5 | 0.46 0.53 -2.36 | 0.00 -0.02 0.02 | 0.00 0.00 | -2.25 -2.24", "N6 | 0.46 2.36 -0.53 | 0.00 -0.02 0.02 | 0.00 0.00 | -2.25 -2.24", "B2 | -2.35 -0.30 -1.50 | 0.00 0.04 0.01 | 0.02 0.00 | 2.25 2.26", "B3 | -2.35 1.50 0.30 | 0.00 -0.01 -0.04 | 0.02 0.00 | 2.25 2.26"]}, "curves_in_HSE06": {"columns": "x | Q in u½Å | the cell's energy in eV above its own minimum, of N_B(-1) | of N_B(-2). Brackets mark a point that the curve leaves out, as one charge's electrons are changing their state there or before it, and a dash one that wasn't obtained.", "points": ["-2.12 | -2.02 | 2.497 | –", "-1.53 | -1.46 | 1.386 | (4.008)", "-1.00 | -0.96 | 0.602 | 2.802", "-0.49 | -0.47 | 0.144 | 1.627", "0.00 | 0.00 | 0.000 | 0.744", "0.25 | 0.24 | 0.036 | 0.420", "0.50 | 0.48 | 0.144 | 0.187", "0.75 | 0.72 | 0.321 | 0.047", "1.00 | 0.96 | 0.566 | 0.000", "1.43 | 1.37 | 1.147 | 0.140", "1.89 | 1.81 | 1.984 | 0.600", "2.37 | 2.26 | 3.083 | 1.400", "2.86 | 2.74 | (4.522) | 2.599"]}, "host_crystal": {"primitive_cell_Å": ["1.8049 -1.8049 0.0000", "-1.8049 0.0000 -1.8049", "1.8049 1.8049 0.0000"], "supercell_matrix": [[-3, 0, 3], [-3, 0, -3], [-3, -6, -3]], "nearest_image_Å": 10.8, "means_over_directions_in_r²SCAN": {"optical_permittivity": 4.46, "static_permittivity": 6.93, "mean_longitudinal_optical_phonon_meV": 161}, "masses_of_one_band_and_valley_in_HSE06": {"electron": {"density_of_states": 0.41, "harmonic_mean": 0.37}, "hole": {"density_of_states": 1.0, "harmonic_mean": 0.49}}}, "notes_on_the_results": {"notes_with_values_in_HSE06_unless_they_name_another_method": ["This N_B(-1) lies 0.35 eV above the lowest that was found at that charge, and so is metastable. The level between the two charges' lowest states is at 5.06 eV from the valence band's edge."]}, "run_times": ["HSE06 relaxation and search for lower electronic states in our DFT code, 4 runs (216 atoms): 15 to 22 s each on one H100.", "HSE06 in our DFT code: both charges' relaxations, the points of both curves, and the searches for lower electronic states (216 atoms): 132 s on one H100.", "HSE06 relaxation of the perfect supercell, and band edges in the primitive cell, in our DFT code (216 atoms): 10 s on one H100.", "HSE06 electron–phonon couplings with the band edges in our DFT code (216 atoms): 75 s on one H100.", "DD-r²SCAN in our DFT code: both charges' relaxations, the points of both curves, and the searches for lower electronic states (216 atoms): 136 s on one H100.", "DD-r²SCAN relaxation of the perfect supercell, and band edges in the primitive cell, in our DFT code (216 atoms): 12 s on one H100.", "HISS in our DFT code: both charges' relaxations, the points of both curves, and the searches for lower electronic states (216 atoms): 211 s on one H100.", "HISS relaxation of the perfect supercell, and band edges in the primitive cell, in our DFT code (216 atoms): 22 s on one H100.", "r²SCAN in our DFT code: both charges' relaxations, the points of both curves, and the searches for lower electronic states (216 atoms): 492 s on 32 vCPUs (AMD EPYC 9755).", "r²SCAN relaxation of the perfect supercell, and band edges in the primitive cell, in our DFT code (216 atoms): 12 s on 32 vCPUs (AMD EPYC 9755)."]}